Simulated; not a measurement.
{"formula": "CaLaPTe", "space_group": "R3m", "property": "second-order optical susceptibility", "method": {"name": "r²SCAN perturbation theory to third order, for the electrons at low frequency with the ions held, on the structure from r²SCAN+rVV10", "program": "The DFT code, with our own scripts for the figures over directions", "known_error": "In our tests on CdTe, ZnGeP₂, GaAs and ZnO, whose gaps in r²SCAN are under 1.5 eV, the largest entries were 1.2, 1.2, 1.35 and 3.2 times those measured with infrared light (ZnO's by Zu et al., arXiv:2304.14532), and a smaller entry was far rougher."}, "notes": ["The response has local fields but no excitons, and keeps r²SCAN's own gap, which is about 1.1 eV on its k-mesh, though a mesh can miss the band edges.", "d is half of χ⁽²⁾, in Voigt's notation with x along a and z along c. Symmetry, and Kleinman's at low frequency, gives the entries that aren't listed, and all change sign in the inverted crystal.", "A powder's d is Kurtz and Perry's root mean square over orientations, which ignores phase matching. The largest d is a size, without its sign.", "Miller's ratio is the powder's d over the cube of the mean linear susceptibility.", "The values leave out spin–orbit coupling.", "The remaining notes are on the crystal's structure and ground state.", "Without spin–orbit coupling, a narrow gap in r²SCAN+rVV10 of a compound of Sb, Te, Hg or Tl can be too wide as well as too narrow.", "With spin–orbit coupling a gap in r²SCAN+rVV10 is usually too narrow, so it needn't be nearer the real one than the gap without."], "structure": {"cell": {"a": 4.367, "c": 21.616}, "sites": [["Ca", "3a", 0, 0, 0], ["La", "3a", 0, 0, 0.4789], ["P", "3a", 0, 0, 0.7426], ["Te", "3a", 0, 0, 0.2436]], "relaxed_in": "r²SCAN+rVV10", "starting_structure": "a calculated one from the Alexandria database"}, "values": {"powder_d_pm_per_V": 11.1, "largest_d_with_pump_and_harmonic_polarised_alike_pm_per_V": 23.1, "light_polarised_for_that_d": "along c", "d_pm_per_V": {"d33": -23.1, "d22": -4.97, "d31": -2.06}, "refractive_indices_for_light_polarised": {"across c": 2.927, "along c": 2.803}, "miller_ratio_pm_per_V": 0.028}, "ground_state": {"method": "r²SCAN+rVV10", "program": "dft", "energy_above_hull_meV_per_atom": 57, "magnetic_order": "none"}, "run_times": {"this_property": ["r²SCAN DFPT Raman tensors and χ⁽²⁾ with their ground state (4 atoms, 6×6×6 k-mesh, 12×12×12 k-mesh for the density and further k-points of its own for the field's response): 2.8 min on 16 vCPUs (Intel Xeon)."]}}